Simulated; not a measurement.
{"formula": "NaAgCeCl6", "space_group": "P-31c", "property": "refractive index and optical absorption", "method": {"name": "r²SCAN+rVV10 by independent particles, moved to HSE06's gap, without excitons, local fields, phonons or spin–orbit coupling", "program": "dft", "known_error": "In our tests on 54 crystals with direct gaps over 1.2 eV, it missed the refractive index measured below the gap by 3% on average, while Abbe numbers were about a quarter too high, and absorption near the edge was often only half the measured."}, "notes": ["The onsets share the error of HSE06's gap. In our three tests on gaps that end in an empty f level, HSE06 without spin–orbit coupling lay 0 to 1.1 eV above the measured optical gap.", "Coordinates of k are in the reciprocal axes of the conventional cell.", "The remaining notes are on the crystal's structure and ground state.", "r²SCAN+rVV10 puts Cu's and Ag's filled d levels too high, so such a compound's gap is typically 1 to 2 eV too narrow, and can close."], "caution": "Some of these results are doubtful; see the notes after them.", "structure": {"cell": {"a": 6.678, "c": 12.339}, "sites": [["Na", "2b", 0, 0, 0], ["Ag", "2c", "1/3", "2/3", 0.25], ["Ce", "2d", "2/3", "1/3", 0.25], ["Cl", "12i", 0.0093, 0.3476, 0.6257]], "relaxed_in": "r²SCAN+rVV10", "starting_structure": "a calculated one from the Alexandria database"}, "values": {"refractive_index_at_long_wavelengths": 1.95, "electronic_permittivity": 3.8, "refractive_index_at_589_nm": 2.37, "refractive_index_at_589_nm_by_polarisation": {"across c": 2.52, "along c": 2.04}, "birefringence_at_long_wavelengths": 0.12, "birefringence_at_589_nm": 0.482, "abbe_number": null, "onset_of_direct_absorption_at_1_per_μm_eV": 2.24, "onset_above_band_gap_eV": 0.13, "onset_of_direct_absorption_at_10_per_μm_eV": 2.29, "direct_absorption_at_589_nm_per_μm": 0, "efficiency_of_an_ideal_solar_cell_0.5_μm_thick_by_direct_absorption_percent": 12.0}, "ground_state": {"method": "r²SCAN+rVV10", "program": "dft", "energy_above_hull_meV_per_atom": 9, "magnetic_order": "none"}, "notes_on_the_results": {"notes": ["Every transition is moved up by 1.30 eV, which makes the least direct gap 2.12 eV, as in HSE06. That is also its band gap, to within 0.02 eV.", "The transition across r²SCAN+rVV10's least direct gap, at a point near k = (0.66, −0.32, 0.24), is forbidden or nearly so: its Kane energy 2|p|²/m is under 0.01 eV. No transition at that point up to 3.0 eV higher has a mean Kane energy of 1 eV.", "The polarisations' onsets lie close together: their spread, from where one reaches 1 per μm to where all do, is 0.03 eV.", "Up to 9 eV, the mean ε₂, smoothed by 0.1 eV, has 5 peaks, of which the lowest in energy and the most prominent are 4.4 at 2.4 eV, 2.6 at 5.6 eV, 3.1 at 7.7 eV and 3.0 at 8.4 eV.", "The mean index rises by 0.2523 from 656 to 486 nm, for an Abbe number of 5.5, which doesn't count, since the crystal absorbs at or near those wavelengths.", "Sunlight (AM1.5G) offers 12.2 mA/cm² above the band gap of 2.11 eV, of which a film 500 nm thick on a mirror, with no reflection at its front, absorbs 7.3. With only the radiative loss of a perfect absorber with that gap, a film's efficiency would be 12.0%. That is as uncertain as the absorption near the edge.", "The shift exceeds the gap that it corrects, so the strength of the absorption near the edge is uncertain. r²SCAN+rVV10 misplaces the f levels of Ce, so the transitions from or to them are unreliable.", "Spin–orbit coupling, which is left out, narrows the least direct gap by 0.16 eV, and may move the onsets by as much. The absorption at 589 nm could then be much stronger."]}, "run_times": {"this_property": ["HSE06 single point with band energies (18 atoms, 48 k-points, bands at 4 k-points): 2.9 min on 16 vCPUs (AMD EPYC).", "r²SCAN+rVV10 single point with independent-particle optics (18 atoms, 75 k-points, 192 bands, k·p interpolation between the k-points): 64 s on 4 vCPUs (AMD EPYC).", "r²SCAN+rVV10 single point with independent-particle optics (18 atoms, 75 k-points, 1 k-point for the optics, 52 empty bands): 61 s on 4 vCPUs (AMD EPYC).", "Together these used 55 vCPU-minutes."]}}